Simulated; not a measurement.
{"guest": "Ru", "face": "NbSi₂(10-12)", "about": "Ru in place of Si, from the face inwards. That bears on whether it gathers at the face of a growing film of NbSi2, or is buried in it. The face was cut from the crystal with a = 4.81, c = 6.61 Å, with Si outermost.", "method": "Plane-wave PAW DFT in VASP 6.6.1, with its usual datasets at 450 eV. rev-vdW-DF2 made the structures, from the proposals of the learned potential PET-MAD. RPBE, BEEF-vdW and r²SCAN+rVV10 are single points on those, with all lengths scaled to each one's own lattice. The face is an ideal one, in a small cell with no other defect, and energies are electronic unless they say otherwise. The slab is Nb24Si52, 10.2 Å thick with its lowest 24 atoms held, in a cell of 1.02 nm² by 23.9 Å. Its k-mesh is 2×2 shifted for structures and 4×3 shifted for energies, which are extrapolated from a Gaussian smearing of 0.2 eV, and have a dipole correction. The slab's runs have no spin, and each state was tested for a magnet from one start in rev-vdW-DF2. As the clean slab relaxed, an atom moved by 0.39 Å from the ideal cut. Against rev-vdW-DF2's, lengths are +0.5% in RPBE, +0.0% in BEEF-vdW, -0.4% in r²SCAN+rVV10. The guest is counted from solid Ru, and the atom that it replaces from solid Si, which needn't be in equilibrium with this compound.", "search": "One Si atom was replaced in each of 4 of its planes. At each site, PET-MAD relaxed 32 starts up to 1.5 Å off the site, and DFT the lowest one or two that stayed within 2.4 Å of it and left the other atoms on theirs. Any structure in which whole planes of the film had slid was set aside, even if lower, since these values are for the unfaulted film. The guest may be lower between the atoms, on top of the face, or where a neighbour has filled the site, none of which is sought here, and nor is any barrier.", "known_errors": ["Our check against measurements, mostly quoted ones, had only lone atoms in pure metals, with no halogen and only two on a lattice site. It added the interstitials' zero-point energies. For the deepest H's energy against the enthalpy of solution in the bulk, in 14 cases (H), rev-vdW-DF2 was off by a mean 0.11 eV (24% of their mean size), and by 21% in the changes between them, which met our mark. The first figure is 42% in RPBE, 52% in BEEF-vdW and 23% in r²SCAN+rVV10. For the face's state against the deepest, beside the enthalpy of segregation, in 15 cases (C, S, Si and H), rev-vdW-DF2 was off by a mean 0.29 eV (23% of their mean size), and by 56% in the changes between them, which missed our mark. The first figure is 25% in RPBE, 25% in BEEF-vdW and 30% in r²SCAN+rVV10. Those on a lattice site were off by 0.70 eV (50%) and 0.75 eV (79%), against measurements that we had marked beforehand as weak.", "In random samples, the differences between a case's states and tops moved by a mean 0.01 eV (1% of their mean size) and at most 0.10 eV, in 174 cases, with two more k-points each way in rev-vdW-DF2. Lone atoms' formation energies then moved by a mean 0.01 eV (1% of their mean size) and at most 0.14 eV, in 171 cases. The Bader charges' grid wasn't tested.", "Our DFT code, a second code with its own datasets, differed on the energies between states and tops by a mean 0.02 eV (1% of their mean size) and at most 0.14 eV, in 122 cases, and in r²SCAN+rVV10 by a mean 0.02 eV (1% of their mean size) and at most 0.15 eV, in 122 cases. It didn't repeat the formation energies.", "On lattice sites, a larger slab moved those differences in rev-vdW-DF2 by a mean 0.11 eV (13% of their mean size) and at most 0.53 eV, in 18 cases, and the formation energies by a mean 0.09 eV (5% of their mean size) and at most 0.59 eV, in 20 cases.", "Between the atoms, a larger slab moved those differences in rev-vdW-DF2 by a mean 0.08 eV (4% of their mean size) and at most 0.37 eV, in 9 cases, and the formation energies by a mean 0.05 eV (4% of their mean size) and at most 0.20 eV, in 9 cases.", "With three times the starts, on the same potential, 1 of 119 states and 1 of 15 tops were new or over 0.05 eV lower."], "sites": [{"site_under_the_outermost_atoms_Å": 0.0, "the_guest_lies": "beside or over the vacancy, rather than in it", "formation_energy_eV": {"rev-vdW-DF2": 1.91, "RPBE": 1.68, "BEEF-vdW": 1.69, "r²SCAN+rVV10": 2.0, "range": "0.32 eV, 18% of their mean size", "signs": "agree"}, "energy_over_that_at_4.1_Å_eV": {"rev-vdW-DF2": 0.04, "RPBE": -0.1, "BEEF-vdW": -0.15, "r²SCAN+rVV10": 0.04, "range": "0.19 eV, of values near zero", "signs": "differ"}, "in_rev-vdW-DF2": {"move_off_the_site_Å": 1.18, "height_over_the_clean_face's_outermost_atoms_Å": 0.09, "nearest_neighbours_Å": {"Si": [2.31, 2.34], "Nb": [2.5, 2.67]}, "bader_charge_e": -0.96, "largest_move_of_a_film_atom_Å": 0.27, "it_and_its_neighbours_Å": "Ru 0.00 0.00 0.09; Si -0.55 0.01 -2.15; Si -0.52 -2.26 -0.18; Nb 1.88 -1.03 -1.20; Nb -1.73 1.85 -0.75"}}, {"site_under_the_outermost_atoms_Å": 0.4, "the_guest_lies": "in the site", "formation_energy_eV": {"rev-vdW-DF2": 1.61, "RPBE": 1.37, "BEEF-vdW": 1.33, "r²SCAN+rVV10": 1.58, "range": "0.28 eV, 19% of their mean size", "signs": "agree"}, "energy_over_that_at_4.1_Å_eV": {"rev-vdW-DF2": -0.26, "RPBE": -0.41, "BEEF-vdW": -0.51, "r²SCAN+rVV10": -0.38, "range": "0.25 eV, 64% of their mean size", "signs": "agree"}, "in_rev-vdW-DF2": {"move_off_the_site_Å": 0.26, "height_over_the_clean_face's_outermost_atoms_Å": -0.25, "nearest_neighbours_Å": {"Si": [2.48, 2.49, 2.67], "Nb": [2.57, 2.78, 2.9]}, "bader_charge_e": -0.72, "largest_move_of_a_film_atom_Å": 0.6, "it_and_its_neighbours_Å": "Ru 0.00 0.00 -0.25; Si 1.04 -0.67 -2.40; Si 1.07 -2.24 -0.41; Nb -1.36 -1.74 -1.56; Si -0.11 2.13 -1.85; Nb 2.30 1.22 -1.21; Nb -2.47 1.19 -1.17"}}, {"site_under_the_outermost_atoms_Å": 1.9, "the_guest_lies": "in the site", "formation_energy_eV": {"rev-vdW-DF2": 1.3, "RPBE": 1.25, "BEEF-vdW": 1.28, "r²SCAN+rVV10": 1.4, "range": "0.15 eV, 11% of their mean size", "signs": "agree"}, "energy_over_that_at_4.1_Å_eV": {"rev-vdW-DF2": -0.57, "RPBE": -0.53, "BEEF-vdW": -0.55, "r²SCAN+rVV10": -0.56, "range": "0.04 eV, 7% of their mean size", "signs": "agree"}, "in_rev-vdW-DF2": {"move_off_the_site_Å": 0.1, "height_over_the_clean_face's_outermost_atoms_Å": -1.81, "nearest_neighbours_Å": {"Si": [2.51, 2.54, 2.64, 2.8, 2.86], "Nb": [2.57, 2.63, 2.65, 2.76, 2.94]}, "bader_charge_e": -0.78, "largest_move_of_a_film_atom_Å": 0.17, "it_and_its_neighbours_Å": "Ru 0.00 0.00 -1.81; Si 1.19 1.17 0.06; Si 0.06 -2.11 -0.40; Nb -1.20 1.99 -0.71; Nb 2.35 -0.97 -1.14; Si -1.16 -1.86 -3.28; Nb -2.38 -1.00 -1.20; Nb 1.18 -0.79 -4.17; Si 2.30 1.21 -2.85; Si -2.38 1.15 -2.89; Nb -0.02 2.24 -3.71"}}, {"site_under_the_outermost_atoms_Å": 4.1, "the_guest_lies": "in the site", "formation_energy_eV": {"rev-vdW-DF2": 1.87, "RPBE": 1.78, "BEEF-vdW": 1.83, "r²SCAN+rVV10": 1.96, "range": "0.18 eV, 10% of their mean size", "signs": "agree"}, "in_rev-vdW-DF2": {"move_off_the_site_Å": 0.22, "height_over_the_clean_face's_outermost_atoms_Å": -3.92, "nearest_neighbours_Å": {"Si": [2.48, 2.64, 2.68, 2.68, 2.81], "Nb": [2.58, 2.67, 2.8, 2.84, 2.85]}, "bader_charge_e": -0.73, "largest_move_of_a_film_atom_Å": 0.22, "it_and_its_neighbours_Å": "Ru 0.00 0.00 -3.92; Si -0.02 2.38 -3.24; Nb -0.09 0.26 -1.35; Si -0.13 -2.22 -2.48; Nb 2.32 -1.16 -3.29; Si 1.11 -1.88 -5.47; Si 2.25 0.99 -4.98; Nb -2.47 -1.16 -3.28; Si -2.43 0.99 -4.93; Nb -0.04 2.08 -5.85; Nb -1.25 -0.92 -6.30"}}], "run_times": ["rev-vdW-DF2 single points on a crystal at several volumes in VASP, 3 runs (2 to 9 atoms): 370 to 774 s each on 16 vCPUs (AMD EPYC).", "RPBE single points on a crystal at several volumes in VASP, 3 runs (2 to 9 atoms): 23 to 153 s each on 16 vCPUs (AMD EPYC).", "BEEF-vdW single points on a crystal at several volumes in VASP, 3 runs (2 to 9 atoms): 384 to 795 s each on 16 vCPUs (AMD EPYC).", "r²SCAN+rVV10 single points on a crystal at several volumes in VASP, 3 runs (2 to 9 atoms): 132 to 637 s each on 16 vCPUs (AMD EPYC).", "a search with the learned potential PET-MAD, 5 runs (76 atoms): 52 to 89 s each on 16 vCPUs (AMD EPYC).", "rev-vdW-DF2 relaxation of a slab in VASP, with the learned potential PET-MAD choosing the steps, 6 runs (76 atoms): 500 to 1,249 s each on 16 vCPUs (AMD EPYC, Intel Xeon).", "rev-vdW-DF2 single point on a slab in VASP, with Bader's charges by critic2, 5 runs (76 atoms): 550 to 1,257 s each on 16 vCPUs (AMD EPYC).", "RPBE, BEEF-vdW and r²SCAN+rVV10 single points on a slab in VASP, 5 runs (76 atoms): 3,194 to 5,394 s each on 16 vCPUs (AMD EPYC, Intel Xeon).", "rev-vdW-DF2 test for spin in VASP, 5 runs (76 atoms): 903 to 1,334 s each on 16 vCPUs (AMD EPYC, Intel Xeon)."]}